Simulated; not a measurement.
{"formula": "ErCuW2O8", "space_group": "P-1", "property": "relaxed structure and formation energy", "method": {"name": "r²SCAN", "program": "our DFT code", "known_error": "On compounds of trivalent lanthanides with 4f in the core in our tests, it missed measured volumes by 1.5% and five formation enthalpies by 0.1 eV per atom on average. Its competing phases and elements may have used one too. Put on one zero, their energies agreed within 0.13 meV per atom in nine of ten, but about one magnetic run in fifty ended in another state."}, "notes": ["A learned potential took the relaxation's first steps, and DFT finished it. No distortion of lower symmetry was looked for, except any that an order of spins or orbitals brings, so the crystal may be unstable against one.", "The values with spin–orbit coupling rest on a further run, with no atom moved. All the others leave it out. In our tests on six compounds, our DFT code and VASP differed by 0.01 eV per atom on average in the coupling's effect on the formation energy.", "The hull is built from a list of measured and predicted phases of these elements, in the same method. Most of those were relaxed by a learned potential and then loosely by DFT, which in a few left the potential's cell as it was.", "A label such as O1 counts that element's sites, in the structure's order.", "The relaxed crystal is itself among the listed phases, one from the Materials Project.", "Er is calculated as trivalent, with its 4f electrons held in the core, so their moment and levels are left out. Its PAW file is pslibrary's, regenerated with an added f projector that was set by agreement with VASP.", "Holding 4f in the core leaves false steps in formation energy from one lanthanide to the next. In our tests against measurement, and relative to La₂O₃, the sesquioxides in plain r²SCAN are bound too weakly by 0.4 eV for each Pr, 0.25 for Nd and 0.1 for Sm, and too strongly by up to 0.1 for Tb to Er and 0.2 for Tm. Gd's and Lu's, with 4f in the valence, are 0.15 and 0.2 too weak on that scale. The steps are smaller in alloys. The energy above the hull mostly cancels these steps. r²SCAN binds monovalent Cu in oxides too weakly against divalent Cu and the metal, by about 0.1 eV for each Cu atom in our test against measurement. So it makes Cu₂O unstable against CuO and Cu, though the real one is stable. A frozen 4f shell overstates the lanthanides' contraction. In our r²SCAN tests against measured cells, insulators' volumes were typically 2% too large with Pr or Nd and 1 to 2% too small with Dy to Tm, against 0.5% too large with Y, La or Lu.", "r²SCAN puts Cu's and Ag's filled d levels too high, so such a compound's gap is typically 0.8 to 1.5 eV too narrow, and can close.", "Its values with spin–orbit coupling are our DFT code's without it, plus the changes that VASP finds in r²SCAN, since our DFT code can't add it with our PAW files that hold 4f electrons in the core."], "structure": {"cell": {"a": 5, "b": 5.997, "c": 5.982, "alpha": 109.71, "beta": 91.67, "gamma": 113.66}, "sites": [["Er", "1a", 0, 0, 0], ["Cu", "1f", 0.5, 0, 0.5], ["W", "2i", 0.2437, 0.4808, 0.6731], ["O", "2i", 0.0054, 0.2538, 0.7901], ["O", "2i", 0.0334, 0.6953, 0.6705], ["O", "2i", 0.4554, 0.2955, 0.525], ["O", "2i", 0.4869, 0.2628, 0.0689]], "relaxed_in": "r²SCAN", "before_relaxation": {"source": "a calculated one from the Materials Project", "space_group": "P-1", "cell": {"a": 5.14, "b": 6.06, "c": 6.084, "alpha": 108.9, "beta": 91.44, "gamma": 114.4}, "sites": [["Er", "1a", 0, 0, 0], ["Cu", "1f", 0.5, 0, 0.5], ["W", "2i", 0.2519, 0.4902, 0.6716], ["O", "2i", 0.0199, 0.2565, 0.7938], ["O", "2i", 0.0258, 0.6925, 0.6682], ["O", "2i", 0.459, 0.2956, 0.5249], ["O", "2i", 0.4781, 0.2557, 0.0706]]}}, "values": {"formation_energy_eV_per_atom": -2.471, "energy_above_hull_meV_per_atom": 23, "band_gap_eV": 1.3, "gap_is_direct": false, "least_direct_gap_eV": 1.48, "density_g_per_cm3": 7.94, "volume_Å3_per_atom": 12.65, "magnetic_order_without_4f_moments": "none", "formation_energy_with_spin_orbit_eV_per_atom": -2.448, "band_gap_with_spin_orbit_eV": 1.25, "least_direct_gap_with_spin_orbit_eV": 1.43, "dimensions_of_bonding": 3, "is_polar": false, "nearest_neighbours_Å": {"W–O": 1.78, "Cu–O": 1.83, "Er–O": 2.24}, "neighbours": {"Er": "6 O (2 at 2.24, 2 at 2.26 and 2 at 2.27 Å) [ErO₆ octahedron, angles 79 to 101°]", "Cu": "6 O (2 at 1.83, 2 at 2.57 and 2 at 2.79 Å, the nearest two 180° apart) [2 more O at 3.25 Å]", "W": "6 O at 1.78 to 2.24 Å [WO₆ octahedron, uneven bonds, angles 72 to 104°]", "O1": "1 W at 1.78 Å, 1 Er at 2.27 Å and 1 Cu at 2.57 Å", "O2": "2 W at 1.96 and 2.11 Å, 1 Er at 2.26 Å and 1 Cu at 2.79 Å", "O3": "1 Cu at 1.83 Å and 2 W at 1.86 and 2.24 Å", "O4": "1 W at 1.78 Å and 1 Er at 2.24 Å"}, "shortest_distances_of_other_pairs_Å": {"W–W": 3.28, "Cu–W": 3.39, "Er–W": 3.72, "Er–Cu": 3.84}, "lowest_mixture_of_other_formulas": [{"formula": "Er2W3O12", "space_group": "C2/c", "share_of_atoms": 0.708, "formation_energy_eV_per_atom": -2.885, "structure_is_from": "the Materials Project"}, {"formula": "WO3", "space_group": "Pbcn", "share_of_atoms": 0.167, "formation_energy_eV_per_atom": -2.313, "structure_is_from": "the Materials Project"}, {"formula": "CuO", "space_group": "C2/c", "share_of_atoms": 0.083, "formation_energy_eV_per_atom": -0.771, "structure_is_from": "the Materials Project"}, {"formula": "Cu", "share_of_atoms": 0.042}], "energy_above_that_mixture_meV_per_atom": 23}, "notes_on_the_results": {"notes": ["Through its 6 O, Er shares corners with 4 Cu and 8 W. Through its 6 O, Cu shares edges with 4 W, and corners with 4 Er and 2 W. Through its 6 O, W shares edges with 2 Cu and 2 W, and corners with 4 Er and 1 Cu.", "The formation energy is relative to hcp Er (taken without spin, though weak 5d moments would lower that metal by about 20 meV per atom in r²SCAN with 4f frozen), fcc Cu, bcc W and O₂ molecules.", "Another structure of this formula, one from the Materials Project in space group P2/c, lies 9 meV per atom below the crystal. That structure has a formation energy of −2.480 eV per atom and 12.0 Å³ per atom, and is listed with 24 atoms in its primitive cell. On its own mesh of k-points, that structure's gap is 1.2 eV in r²SCAN. The Materials Project or the COD lists a sample in that space group.", "No moments survive from a start with parallel spins.", "The band gap is indirect, from the zone-boundary point k = (0.5, −0.5, 0) to a point near k = (0.17, −0.5, 0.52). The least direct gap lies at the zone-boundary point k = (0, 0.5, −0.5). Here k is in the reciprocal axes of the conventional cell.", "In VASP's r²SCAN, the gap with spin–orbit coupling is 1.26 eV, against 1.31 eV without it."]}, "run_times": {"relaxation_and_ground_state": ["The learned potential PET-OMat, first guess at the structure, which DFT may not use (12 atoms): 10 s on 4 vCPUs (Intel Xeon).", "Our DFT code, r²SCAN single point, 2 runs (12 atoms): 16 s (64 k-points, spin-polarised) and 22 s (288 k-points) on 4 vCPUs.", "Our DFT code, r²SCAN relaxation (12 atoms, 64 k-points, 7 steps): 19 s on 4 vCPUs (Intel Xeon 6975P-C).", "Our DFT code, r²SCAN single point with band energies, 3 runs (12 atoms, 64 k-points): from 12 s (bands at 60 k-points) to 36 s (bands at 30 k-points) on 4 vCPUs, summing to 78 s."]}}